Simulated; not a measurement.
{"formula": "BaYbI4", "space_group": "P2/m", "property": "one free layer's structure and bands, and the energy to peel it off the crystal", "method": {"name": "r²SCAN+rVV10, with HSE06 for the gap that is marked so", "program": "dft", "known_error": "In our tests its exfoliation energies lay within the wide scatter of measurements for three crystals and 35% under the one measurement for a fourth, the gaps of 11 monolayers were on average a fifth narrower than tunnelling spectra give on a substrate (which itself narrows them), and the ionisation energies of three dichalcogenides were within 0.15 eV of the usual values on a substrate, so that with the narrow gaps their affinities came out 0.4 to 0.6 eV too large, while wide-gap BN's ionisation energy was 1.5 eV too small. Those tests were all without HSE06."}, "notes": ["The layer's other figures leave out spin–orbit coupling.", "The shortest contact between the crystal's layers is I–I.", "The layer was relaxed with about 14 Å of vacuum between its images, keeping its symmetry, and wasn't tested for distortions or unstable vibrations. Its cell is converged to about 0.3% by its stress, with any steps made between relaxations in fixed cells.", "The space group and the ground state are the bulk crystal's, as are the sizes of the errors in the later notes, though their warnings about the method hold for the layer too.", "The remaining notes are on the crystal's structure and ground state.", "r²SCAN binds trivalent Yb too weakly, by about 0.6 eV for each Yb atom beyond its usual error, and divalent YbCl₂ by 0.4, in our tests against measurement.", "r²SCAN puts ytterbium's filled 4f states too high, so the real gap may be much wider than r²SCAN's.", "The ground state's two gaps alone don't show whether spin–orbit coupling has inverted the bands.", "With spin–orbit coupling a gap in r²SCAN+rVV10 is usually too narrow, unless the bands are inverted, so it needn't be nearer the real one than the gap without."], "caution": "Some of these results are doubtful; see the notes after them.", "values": {"exfoliation_energy_meV_per_Å2": 9.4, "exfoliation_energy_meV_per_atom": 62, "exfoliation_energy_from_a_better_stacking_meV_per_Å2": 9.9, "layer_band_gap_eV": 0.78, "layer_gap_is_direct": true, "layer_valence_top_at": "Γ", "layer_conduction_bottom_at": "Γ", "layer_band_gap_hse06_eV": 2.95, "layer_band_gap_with_spin_orbit_eV": 0.3, "layer_ionisation_energy_eV": 3.74, "layer_electron_affinity_eV": 2.96, "layer_magnetic_order": "none", "layer_thickness_between_outermost_nuclei_Å": 3.71, "layer_strain_when_freed_percent": {"least": -0.6, "greatest": -0.4}, "layer_spacing_in_the_crystal_Å": 6.93, "shortest_contact_between_layers_Å": 4.09}, "structure": {"free_layer": {"layer_group_in_its_standard_setting": "p2/m11", "cell": {"a": 4.679, "b": 8.322, "gamma": 90.0}, "columns": ["element", "x", "y", "height_Å"], "atoms": [["Ba", 0.0, 0.0, 0.0], ["Yb", 0.5, 0.5, 0.0], ["I", 0.5, 0.199, -1.856], ["I", 0.0, 0.6445, -1.75], ["I", 0.0, 0.3555, 1.75], ["I", 0.5, 0.801, 1.856]], "relaxed_in": "r²SCAN+rVV10"}, "bulk_crystal": {"cell": {"a": 7.416, "b": 4.707, "c": 8.358, "beta": 110.85}, "sites": [["Ba", "1a", 0, 0, 0], ["Yb", "1f", 0, 0.5, 0.5], ["I", "2m", 0.2522, 0, 0.7238], ["I", "2n", 0.2614, 0.5, 0.2809]], "relaxed_in": "r²SCAN+rVV10", "starting_structure": "a calculated one from the Alexandria database"}}, "ground_state": {"method": "r²SCAN+rVV10", "program": "dft", "energy_above_hull_meV_per_atom": 74, "magnetic_order": "none"}, "notes_on_the_results": {"notes": ["By an estimate from runs of rigid layers, the crystal would gain 0.5 meV/Å² by sliding its layers to another stacking.", "Where the edges lie is less sure than the gap, since other valleys may come close.", "In HSE06, by the DFT code, at the same positions and without spin–orbit coupling, the layer's gap is 2.95 eV, direct or nearly so. The crystal's gap in HSE06 is 2.79 eV.", "In the DFT code's r²SCAN+rVV10, the layer's gap is 0.30 eV with spin–orbit coupling and 0.78 eV without. The gaps alone don't show whether it has inverted the bands.", "The remaining notes are on the crystal's structure and ground state.", "Another structure of this formula, one built by analogy in space group C2/c, lies 8 meV per atom below the crystal."]}, "run_times": {"this_property": ["r²SCAN+rVV10 single point, 12 runs (6 atoms): from 15 s to 39 s (both of those: 168 k-points) on 4 vCPUs (Intel Xeon), summing to 5.0 min.", "r²SCAN+rVV10 single point (6 atoms, 168 k-points): 14 s on 16 vCPUs (Intel Xeon).", "r²SCAN+rVV10 relaxation in a fixed cell, 4 runs (6 atoms, 28 k-points, cell with vacuum, 4 steps): 14 to 17 s each on 16 vCPUs (Intel Xeon), summing to 63 s.", "r²SCAN+rVV10 single point with band energies, 2 runs (6 atoms, 28 k-points, bands at 79 k-points, cell with vacuum): 23 to 37 s each on 16 vCPUs (Intel Xeon).", "r²SCAN+rVV10 single point with band energies, 2 runs (6 atoms, 28 k-points, bands at 10 k-points, cell with vacuum): 18 to 30 s each on 4 vCPUs (Intel Xeon).", "HSE06 single point with band energies (6 atoms, 18 k-points, bands at 4 k-points): 3.0 min on 32 vCPUs (Intel Xeon).", "HSE06 single point with band energies (6 atoms, 54 k-points, bands at 2 k-points): 2.5 min on 16 vCPUs (Intel Xeon).", "r²SCAN+rVV10+SOC single point with band energies, 2 runs (6 atoms, 16 k-points, cell with vacuum): 26 s (with a search for the band edges over many further k-points) and 27 s (bands at 12 k-points) on 16 vCPUs (Intel Xeon).", "Together these used 3.5 vCPU-hours."]}}